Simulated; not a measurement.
{"formula": "BaPr2MnS5", "space_group": "I4/mcm", "property": "dielectric response", "method": {"name": "r²SCAN finite displacements for the vibrations and the Born charges, by forces and Berry phases, and PBEsol+U (U = 3.9 eV on Mn) perturbation theory for the electronic permittivity, at 0 K, in its magnetic order", "program": "our DFT code", "known_error": "In our tests on magnetic insulators, nearly all with a U, PBEsol's electronic permittivity on its own structures was typically 17% above the measured one (17 crystals, whose mean errors ran from 5 to 40%), and in CrN, where it stood in as it does here, both permittivities were about 35% above those of one measured film, but no tested crystal had 4f in the core."}, "notes": ["The indices and the reflectance, at normal incidence, hold well below the gap and above the vibrations, and the polarisability is by Clausius and Mossotti's relation. A single permittivity is a mean over directions, and the single index and the reflectance follow from the mean electronic permittivity. The principal indices are listed lowest first, and the birefringence is their spread.", "Tensors have x along a and y in the plane of a and b, and a Born tensor is that of the atom at its site's listed position, with a row for each direction of the field. An element's sites are numbered in the structure's order.", "The listed frequencies are harmonic, at Γ and transverse, with each degenerate set given once. Stability away from Γ wasn't calculated.", "The remaining notes are on the crystal's structure and ground state.", "Pr is calculated as trivalent, with its 4f electrons held in the core, so their moment and levels are left out. Its PAW file is pslibrary's, regenerated with an added f projector that was set by agreement with VASP.", "r²SCAN can choose the wrong magnetic order, or give one to a crystal that really has none."], "caution": "Some of these results are doubtful; see the notes after them.", "values": {"static_permittivity": 21.8, "electronic_permittivity": 7.35, "ionic_permittivity": 14.4, "refractive_index": 2.71, "principal_refractive_indices": [2.679, 2.726, 2.726], "birefringence": 0.046, "reflectance_below_the_gap": 0.212, "electronic_polarisability_Å3_per_formula_unit": 35.5, "static_permittivity_tensor": [[21.5, 0, 0], [0, 21.5, 0], [0, 0, 22.5]], "electronic_permittivity_tensor": [[7.43, 0, 0], [0, 7.43, 0], [0, 0, 7.18]], "born_charges_e": [{"site": "Ba", "mean": 2.87, "tensor": [[2.7, 0, 0], [0, 2.7, 0], [0, 0, 3.21]]}, {"site": "Pr", "mean": 4.14, "tensor": [[4.43, 0.28, 0], [0.28, 4.43, 0], [0, 0, 3.56]]}, {"site": "Mn", "mean": 1.87, "tensor": [[1.35, 0, 0], [0, 1.35, 0], [0, 0, 2.93]]}, {"site": "S1", "mean": -2.82, "tensor": [[-3.29, 0.33, 0], [-0.33, -3.29, 0], [0, 0, -1.88]]}, {"site": "S2", "mean": -2.55, "tensor": [[-2.4, -0.29, -0.27], [-0.29, -2.4, -0.27], [-0.32, -0.32, -2.84]]}], "infrared_active_frequencies_cm-1": [69, 75, 97, 129, 132, 137, 154, 159, 200, 211, 248, 363, 372], "permittivity_that_each_adds": [2.13, 0.22, 0.01, 4.47, 3.42, 0.62, 1.98, 0.0, 0.03, 0.91, 0.01, 0.31, 0.34], "other_optical_frequencies_cm-1": [58, 67, 73, 77, 89, 90, 117, 118, 122, 128, 129, 150, 152, 157, 157, 173, 193, 210, 212, 214, 337, 359, 369, 385], "highest_polar_longitudinal_frequency_cm-1": 403}, "structure": {"cell": {"a": 7.963, "c": 13.801}, "sites": [["Ba", "4a", 0, 0, 0.25], ["Pr", "8h", 0.1618, 0.6618, 0], ["Mn", "4b", 0, 0.5, 0.25], ["S", "4c", 0, 0, 0], ["S", "16l", 0.1508, 0.6508, 0.3659]], "relaxed_in": "r²SCAN", "starting_structure": "a measured one from the Crystallography Open Database"}, "ground_state": {"method": "r²SCAN", "program": "our DFT code", "energy_above_hull_meV_per_atom": 0, "magnetic_order_without_4f_moments": "antiferromagnetic"}, "notes_on_the_results": {"notes": ["Perturbation theory here doesn't take r²SCAN with spin, so the electronic permittivity is PBEsol+U's, on the same structure. HSE06 gave no electronic permittivity. The response to a field didn't converge with the k-points of our usual mesh, and no finer one was run. So PBEsol stood in for HSE06, with a U of 3.9 eV on Mn. In our tests PBEsol+U's value was 8 to 34% above HSE06's in seven magnets, and 81% in one with a narrow gap, so it doesn't compare well with another crystal's in HSE06.", "Of the 14.4 that the ions add to the mean permittivity, 4.47 comes from the vibration at 129 cm⁻¹ (kinetic energy 86% S), 3.42 from that at 132 cm⁻¹ (60% S, 20% Pr and 18% Mn) and 2.13 from that at 69 cm⁻¹ (76% Ba and 11% S). The polar vibrations' mean frequency, weighted by what each adds and taken over inverse squares, is 115 cm⁻¹.", "The lowest optical vibration's kinetic energy is 92% Ba, and the highest one's 79% S and 21% Mn.", "With so narrow a gap the electronic permittivity can be far off.", "The structure's symmetry forbids piezoelectricity.", "For comparison, the crystal was relaxed again and calculated wholly in PBEsol, with a U of 3.9 eV on Mn. Its volume there is 3.2% smaller. Its gap on the k-mesh is then 1.11 eV. That gives a mean electronic permittivity of 7.51 and a static one of 22.7, with the lowest vibration at 52 cm⁻¹. That relaxation, and any run in PBEsol with phonons or Berry phases, count in this record's times, but not in its values.", "The remaining notes are on the crystal's structure and ground state.", "Without a U, the gap in r²SCAN of a compound with moments on an open d shell can be several times too narrow."]}, "run_times": {"this_property": ["Our DFT code, r²SCAN finite-difference Γ-point phonons with their ground state (18 atoms, 32 k-points, spin-polarised): 6.7 min on 16 vCPUs (AMD EPYC).", "Our DFT code, r²SCAN single point with Berry-phase polarisation (18 atoms, 4×4×4 k-mesh, spin-polarised): 37 s on 4 vCPUs (AMD EPYC).", "Our DFT code, r²SCAN single point with Berry-phase polarisation, 13 runs (18 atoms, 4×4×4 k-mesh, spin-polarised): 16 to 37 s each on 16 vCPUs (AMD EPYC), summing to 5.6 min.", "Our DFT code, HSE06 single point (18 atoms, 16 k-points, spin-polarised): 2.7 min on 16 vCPUs (AMD EPYC).", "Our DFT code, HSE06 DFPT permittivity and Born charges with their ground state (18 atoms, 16 k-points, spin-polarised): 13 min on 32 vCPUs (AMD EPYC).", "Our DFT code, PBEsol+U single point, 3 runs (18 atoms, spin-polarised): from 38 s (3×3×3 k-mesh) to 80 s (5×5×5 k-mesh) on 4 vCPUs (AMD EPYC), summing to 3.0 min.", "Our DFT code, PBEsol+U single point with band energies, 6 runs (18 atoms, 5×5×5 k-mesh, spin-polarised): from 27 s (bands at 23 k-points) to 84 s (bands at 41 k-points) on 16 vCPUs, summing to 3.8 min.", "Our DFT code, PBEsol+U DFPT permittivity and Born charges with their ground state (18 atoms, 75 k-points, 144-point k-mesh for the field's response in a reduced basis, spin-polarised): 7.5 min on 16 vCPUs (AMD EPYC).", "Our DFT code, PBEsol+U relaxation (18 atoms, 3×3×3 k-mesh, spin-polarised, 6 steps): 2.7 min on 4 vCPUs (AMD EPYC).", "Our DFT code, PBEsol+U DFPT Γ-point phonons, permittivity and Born charges with their ground state (18 atoms, 75 k-points, 144-point k-mesh for the field's response in a reduced basis, spin-polarised): 27 min on 16 vCPUs (AMD EPYC).", "Together these used 22 vCPU-hours."]}}